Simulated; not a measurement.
{"material": "amorphous Hf₀.₉Ca₀.₁O₁.₁₆N₀.₅ on 4H-SiC", "family": "amorphous insulators on GaN and silicon carbide", "design": {"channel": "4H-SiC", "host": "Hf", "guest": "Ca", "share": 0.1, "nitrogen": 0.3}, "what": "one cell of amorphous Hf₀.₉Ca₀.₁O₁.₁₆N₀.₅", "formula": "Ca4Hf36N20O46", "method": "Quenched from the melt with the learned potential PET-MAD, which also gave the vibrations, and relaxed with its cell in r²SCAN (our DFT code). The gap with vibrations is from one snapshot, so its difference from the gap at rest is noisy. A gap is at Γ. It passes over one filled level for every 20 anions, and up to as many empty ones that are spread over fewer than ten atoms. The optical permittivity is from r²SCAN in VASP.", "check_against_measurements": {"summary": "Barriers for holes were compared with 18 photoemission values from three groups, mostly of simple oxides on GaN. A change of insulator within one group's values was 0.63 eV off, against 1.03 eV for predicting no change, but among the metal oxides alone it was hardly better than predicting no change. Barriers for electrons failed the same check (1.6 eV off, no better than no change), and oxynitrides, the interface's own dipole and the other properties are unchecked.", "properties": {"barrier for holes": {"bar": "missed, with an error in a change of 0.63 eV, where 0.5 was allowed and predicting no change gives 1.03", "least_change_taken_as_resolved": "0.65 eV"}}, "failed": {"barrier for electrons": "an error in a change of 1.63 eV, against a bar of 0.50 and 1.60 for predicting no change"}}, "known_limit": "Against 12 measured cases on GaN and SiC, ten of this method's conduction edges were within about 0.8 eV, as often high as low. MgO's was about 3 eV too low, and that of an oxide of Al and Ti 1.5 eV too high. So a change in the barrier for electrons between insulators was no better than predicting none.", "caveats": ["By our own rule, a cell is partly crystallised if its cations' strongest Bragg peak is over half a perfect crystal's. Glassy ones have 0.15 to 0.4 of it, and some lie between.", "The hybrid's gaps of these glasses can miss those of real films by about 2 eV either way. Silica's is 9.9 eV against a measured 8.9 (Afanas'ev and Stesmans, 2000), and MgO's barriers on GaN are 2.3 eV for holes and 0.1 for electrons, against a measured 1.2 and 2.8 (Supardan and colleagues, 2019)."], "quench_ps": 14.1, "partly_crystallised": false, "density_g_cm3": 9.158, "optical_permittivity_zz": 5.078, "gap_ev": {"r2scan": 3.062, "hse06": 3.858, "dielectric_dependent_pbe0": 4.192, "dielectric_dependent_pbe0_with_vibrations": 4.014}, "cations": {"Ca": {"anions_around": 6.0, "median_bond_angstrom": 2.384}, "Hf": {"anions_around": 6.278, "median_bond_angstrom": 2.133}}, "largest_force_left_ev_angstrom": 0.026, "structure_from_learned_potential": {"lattice_angstrom": [[11.132, 0.0, 0.0], [0.0, 11.132, 0.0], [0.0, 0.0, 11.132]], "sites_fractional": [["Hf", 0.307, 0.9362, 0.4761], ["O", 0.8624, 0.3833, 0.7821], ["O", 0.1883, 0.1923, 0.2428], ["Hf", 0.598, 0.4281, 0.3919], ["Hf", 0.2655, 0.734, 0.2588], ["O", 0.0118, 0.6029, 0.7205], ["N", 0.7415, 0.3653, 0.4764], ["Hf", 0.8574, 0.0699, 0.1217], ["O", 0.9051, 0.0853, 0.7736], ["O", 0.6002, 0.0909, 0.5027], ["O", 0.2194, 0.1356, 0.0284], ["O", 0.2236, 0.6423, 0.9909], ["O", 0.5925, 0.4653, 0.7538], ["N", 0.3674, 0.395, 0.7599], ["Hf", 0.8005, 0.2282, 0.3725], ["Ca", 0.5155, 0.5845, 0.1465], ["Hf", 0.5006, 0.9402, 0.2201], ["O", 0.4395, 0.1799, 0.7884], ["Hf", 0.5842, 0.9583, 0.9588], ["Hf", 0.7214, 0.947, 0.4788], ["N", 0.689, 0.3011, 0.9807], ["Hf", 0.1458, 0.5164, 0.6425], ["Hf", 0.7978, 0.2191, 0.8469], ["Hf", 0.5323, 0.7189, 0.4761], ["O", 0.1333, 0.4265, 0.2407], ["O", 0.2211, 0.4063, 0.0009], ["O", 0.4887, 0.3403, 0.5226], ["Hf", 0.4523, 0.5034, 0.6337], ["N", 0.3748, 0.0404, 0.3128], ["O", 0.6648, 0.2494, 0.7155], ["N", 0.6759, 0.8166, 0.8985], ["O", 0.3199, 0.5632, 0.2279], ["Hf", 0.9953, 0.4776, 0.3632], ["Hf", 0.2887, 0.4518, 0.3687], ["N", 0.2534, 0.8924, 0.8569], ["Hf", 0.5249, 0.3329, 0.8793], ["O", 0.4627, 0.8797, 0.5687], ["N", 0.7715, 0.6147, 0.7346], ["N", 0.8873, 0.8053, 0.2663], ["Hf", 0.7857, 0.4265, 0.0919], ["Ca", 0.0676, 0.9948, 0.6783], ["O", 0.721, 0.7562, 0.5049], ["Ca", 0.1117, 0.7439, 0.8303], ["Hf", 0.796, 0.6686, 0.3456], ["Hf", 0.3299, 0.5309, 0.8864], ["Hf", 0.1043, 0.5361, 0.0868], ["O", 0.3781, 0.1028, 0.5733], ["Hf", 0.1201, 0.211, 0.406], ["N", 0.4123, 0.9742, 0.0391], ["N", 0.277, 0.6194, 0.7168], ["Hf", 0.7352, 0.436, 0.6461], ["Hf", 0.3337, 0.8074, 0.0037], ["Hf", 0.6036, 0.2278, 0.1344], ["O", 0.3597, 0.7696, 0.4092], ["Hf", 0.3733, 0.8071, 0.7199], ["O", 0.2257, 0.8657, 0.6184], ["N", 0.8363, 0.0497, 0.3737], ["O", 0.71, 0.9587, 0.6617], ["O", 0.9457, 0.83, 0.7523], ["O", 0.0893, 0.6647, 0.2125], ["N", 0.4496, 0.2452, 0.0357], ["O", 0.4118, 0.5511, 0.4565], ["N", 0.7432, 0.5643, 0.9812], ["N", 0.4898, 0.5015, 0.9563], ["N", 0.6491, 0.0377, 0.125], ["O", 0.9903, 0.6725, 0.986], ["N", 0.9686, 0.3049, 0.4052], ["O", 0.5052, 0.6815, 0.6639], ["O", 0.9655, 0.4374, 0.01], ["Hf", 0.9843, 0.9354, 0.371], ["N", 0.4208, 0.7784, 0.1706], ["O", 0.4353, 0.7166, 0.8838], ["Hf", 0.8146, 0.927, 0.823], ["Hf", 0.3265, 0.0573, 0.8889], ["O", 0.1321, 0.3565, 0.7142], ["O", 0.6341, 0.4183, 0.1987], ["O", 0.8869, 0.9227, 0.0038], ["O", 0.4751, 0.9588, 0.796], ["O", 0.618, 0.6178, 0.327], ["O", 0.8052, 0.2439, 0.1926], ["O", 0.1752, 0.8865, 0.3381], ["O", 0.6006, 0.2324, 0.3248], ["O", 0.1485, 0.5339, 0.4604], ["O", 0.3905, 0.3266, 0.2784], ["Hf", 0.2054, 0.0194, 0.1838], ["Hf", 0.446, 0.1886, 0.4202], ["O", 0.9107, 0.1758, 0.9908], ["N", 0.0197, 0.0061, 0.1918], ["O", 0.6165, 0.5425, 0.5397], ["N", 0.2533, 0.2998, 0.4883], ["Hf", 0.8759, 0.7117, 0.616], ["O", 0.1812, 0.8481, 0.1081], ["Hf", 0.2909, 0.2522, 0.6716], ["Hf", 0.2969, 0.2865, 0.1181], ["Hf", 0.6214, 0.639, 0.858], ["Ca", 0.0804, 0.2612, 0.8986], ["N", 0.9046, 0.5959, 0.4768], ["O", 0.9122, 0.8762, 0.5262], ["O", 0.1972, 0.1365, 0.775], ["O", 0.1097, 0.0509, 0.482], ["Hf", 0.9902, 0.8137, 0.1168], ["O", 0.8654, 0.5237, 0.2407], ["O", 0.6804, 0.0708, 0.8595], ["Hf", 0.5671, 0.0828, 0.6821], ["Hf", 0.8886, 0.5538, 0.8701], ["O", 0.597, 0.8714, 0.361]]}, "structure_after_r2scan": {"lattice_angstrom": [[11.197, -0.112, -0.309], [-0.112, 11.09, -0.186], [-0.309, -0.186, 11.114]], "sites_fractional": [["Hf", 0.3108, 0.9419, 0.4807], ["O", 0.8584, 0.3772, 0.785], ["O", 0.2028, 0.194, 0.2614], ["Hf", 0.5898, 0.4302, 0.3848], ["Hf", 0.2643, 0.7356, 0.2654], ["O", 0.0119, 0.5955, 0.7114], ["N", 0.7322, 0.3667, 0.4766], ["Hf", 0.8577, 0.0705, 0.1259], ["O", 0.9142, 0.0954, 0.7799], ["O", 0.6013, 0.0897, 0.5027], ["O", 0.2201, 0.1221, 0.0389], ["O", 0.2273, 0.6306, 0.9773], ["O", 0.5888, 0.4666, 0.7537], ["N", 0.3801, 0.3798, 0.7435], ["Hf", 0.8041, 0.2386, 0.3719], ["Ca", 0.4956, 0.5719, 0.1429], ["Hf", 0.5038, 0.935, 0.2183], ["O", 0.4367, 0.1689, 0.7889], ["Hf", 0.5891, 0.9335, 0.9513], ["Hf", 0.7312, 0.9519, 0.4821], ["N", 0.6837, 0.2978, 0.9774], ["Hf", 0.1409, 0.5073, 0.6272], ["Hf", 0.7901, 0.2159, 0.8488], ["Hf", 0.5365, 0.7173, 0.4786], ["O", 0.1278, 0.4199, 0.2397], ["O", 0.213, 0.3885, 0.0053], ["O", 0.4789, 0.3422, 0.5086], ["Hf", 0.4465, 0.5013, 0.6279], ["N", 0.3808, 0.032, 0.3113], ["O", 0.6544, 0.2432, 0.7163], ["N", 0.6999, 0.8122, 0.884], ["O", 0.2996, 0.5618, 0.2163], ["Hf", 0.9968, 0.5009, 0.3495], ["Hf", 0.2808, 0.4541, 0.3659], ["N", 0.2581, 0.886, 0.8583], ["Hf", 0.5204, 0.3317, 0.873], ["O", 0.4696, 0.895, 0.5809], ["N", 0.7749, 0.6085, 0.7303], ["N", 0.8871, 0.8105, 0.2639], ["Hf", 0.7813, 0.4298, 0.0905], ["Ca", 0.0691, 0.9928, 0.678], ["O", 0.7229, 0.7572, 0.5112], ["Ca", 0.1139, 0.7366, 0.829], ["Hf", 0.7902, 0.6795, 0.3428], ["Hf", 0.3005, 0.4929, 0.8707], ["Hf", 0.1141, 0.5337, 0.0874], ["O", 0.3724, 0.1138, 0.5605], ["Hf", 0.1109, 0.2267, 0.408], ["N", 0.4222, 0.9671, 0.0435], ["N", 0.2787, 0.6057, 0.711], ["Hf", 0.7261, 0.4304, 0.6494], ["Hf", 0.3382, 0.8006, 0.0049], ["Hf", 0.6065, 0.2186, 0.125], ["O", 0.3652, 0.7751, 0.4166], ["Hf", 0.3757, 0.8076, 0.7214], ["O", 0.2322, 0.8702, 0.617], ["N", 0.8425, 0.0606, 0.3821], ["O", 0.7162, 0.964, 0.6617], ["O", 0.9526, 0.8327, 0.7529], ["O", 0.0828, 0.6601, 0.2155], ["N", 0.4443, 0.239, 0.0299], ["O", 0.4107, 0.5565, 0.4478], ["N", 0.743, 0.561, 0.9733], ["N", 0.4656, 0.5, 0.9446], ["N", 0.658, 0.0291, 0.1186], ["O", 0.9969, 0.6734, 0.9829], ["N", 0.9659, 0.3287, 0.4026], ["O", 0.5029, 0.6839, 0.665], ["O", 0.9615, 0.441, 0.0189], ["Hf", 0.9856, 0.9416, 0.376], ["N", 0.4181, 0.7719, 0.1788], ["O", 0.4698, 0.7495, 0.8995], ["Hf", 0.8266, 0.9316, 0.8255], ["Hf", 0.3331, 0.0564, 0.8989], ["O", 0.1492, 0.3777, 0.7509], ["O", 0.6308, 0.4159, 0.1928], ["O", 0.8949, 0.9243, 0.0053], ["O", 0.474, 0.9575, 0.7996], ["O", 0.6109, 0.6171, 0.3285], ["O", 0.8027, 0.2452, 0.1908], ["O", 0.1746, 0.8887, 0.347], ["O", 0.6031, 0.2257, 0.3142], ["O", 0.1536, 0.5599, 0.4479], ["O", 0.3952, 0.3367, 0.2804], ["Hf", 0.2041, 0.0192, 0.1934], ["Hf", 0.4657, 0.1798, 0.4152], ["O", 0.904, 0.1762, 0.9977], ["N", 0.0223, 0.0092, 0.2016], ["O", 0.6097, 0.5415, 0.5412], ["N", 0.2222, 0.3381, 0.5116], ["Hf", 0.8772, 0.7095, 0.6179], ["O", 0.184, 0.8433, 0.1138], ["Hf", 0.284, 0.2443, 0.6711], ["Hf", 0.2999, 0.2787, 0.1204], ["Hf", 0.625, 0.6411, 0.851], ["Ca", 0.0694, 0.2454, 0.8963], ["N", 0.9105, 0.6134, 0.466], ["O", 0.9149, 0.8827, 0.5282], ["O", 0.1972, 0.1352, 0.782], ["O", 0.1108, 0.0697, 0.49], ["Hf", 0.9908, 0.8133, 0.119], ["O", 0.851, 0.5367, 0.2386], ["O", 0.6814, 0.0603, 0.8619], ["Hf", 0.5638, 0.0693, 0.6829], ["Hf", 0.8896, 0.5506, 0.8713], ["O", 0.6065, 0.8689, 0.3623]]}, "run_times": ["r²SCAN and HSE06 on the channel's crystal in our DFT code (8 atoms): 8 s on 16 vCPUs (Intel Xeon).", "melt, quench and vibrations of the glass with PET-MAD, 6 runs (106 atoms): 1,620 to 2,416 s each on 4 vCPUs (AMD EPYC).", "r²SCAN relaxation of the glass in our DFT code, 6 runs (106 atoms): 438 to 1,194 s each on 16 vCPUs (Intel Xeon).", "levels of the glass in our DFT code, once with HSE06 and twice with dielectric-dependent PBE0, 6 runs (106 atoms): 785 to 1,498 s each on 16 vCPUs (Intel Xeon).", "melt and quench of the insulator on the channel with PET-MAD, 10 runs (279 atoms): 1,269 to 1,679 s each on 16 vCPUs (AMD EPYC, Intel Xeon).", "r²SCAN relaxation of the stack in our DFT code, 10 runs (375 atoms): 412 to 892 s each on 16 vCPUs (Intel Xeon)."]}